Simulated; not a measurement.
{"formula": "PdAl", "space_group": "Pm-3m", "property": "relaxed structure and ground state", "method": {"name": "r²SCAN+D3", "program": "dft", "in_general": "The crystal is relaxed with density functional theory in a plane-wave PAW code, using r²SCAN+D3, with spin. That is r²SCAN, a meta-GGA functional, with the D3(BJ) correction for dispersion forces. DFT starts from a learned potential's guess (PET-MAD or PET-OMat) where that lies near the starting structure, and from the starting structure too where the guess goes far. A few collinear magnetic orders are tried wherever a moment survives, and the relaxation keeps the starting symmetry unless such an order lowers it. All this is at 0 K, for perfectly ordered crystals, without zero-point energy, spin–orbit coupling or a Hubbard U. D3 adds an attraction between pairs of atoms, whose strength goes by their elements and their numbers of neighbours. It is used with Becke–Johnson damping and without its three-body term. D4 has one, but its pair terms differ too, since they depend on charges and have other fitted numbers. In the binding between layers, chains or molecules, that difference outweighed the triples in about half of 38 crystals that we compared. For some elements the pairs' strength can change abruptly with the number of neighbours, which put steps of up to 75 meV per atom in the energies of their measured crystals as we scaled the cells. Such steps turned up with Cr, Mn, Fe, Co, Ni, Ge, Mo, Tc, Ru, Pd, In, Sn, W, Re, Tl and Pb, though seldom with some of them."}, "notes": ["The dispersion term of r²SCAN+D3 can change abruptly with an atom's number of neighbours. As we scaled measured crystals' cells, this put steps of up to 2 meV per atom in the energies of some with Pd. We didn't check this crystal or its elements' references for such a step. One could make its cell and energy wrong."], "structure": {"cell": {"a": 3.035}, "sites": [["Pd", "1a", 0, 0, 0], ["Al", "1b", 0.5, 0.5, 0.5]], "relaxed_in": "r²SCAN+D3", "starting_structure": "a calculated one from the Materials Project", "before_relaxation": {"space_group": "Pm-3m", "cell": {"a": 3.051}, "sites": [["Pd", "1a", 0, 0, 0], ["Al", "1b", 0.5, 0.5, 0.5]]}}, "values": {"volume_Å3_per_atom": 13.97, "density_g_per_cm3": 7.93, "formation_energy_eV_per_atom": -0.904, "band_gap_eV": 0.0, "magnetic_order": "none"}, "notes_on_the_results": {"notes": ["Relaxed PdAl: space group Pm-3m, 2 atoms in the primitive cell, 13.97 Å³ per atom, 7.93 g/cm³", "Neighbours: Pd has 8 Al at 2.63 Å and 6 Pd at 3.03 Å. Al has 8 Pd at 2.63 Å and 6 Al at 3.03 Å.", "Formation energy: −0.904 eV per atom, from fcc Pd (space group Fm-3m, ferromagnetic in r²SCAN+D3, unlike the real metal; the moments lower it by about 10 meV per atom) and fcc Al (space group Fm-3m).", "Magnetism: no moments. No lower state came from starting with parallel spins.", "Band gap (r²SCAN+D3): none, so it is a metal. The density of states at the Fermi level, averaged over about 0.1 eV, is 0.29 per eV per atom."]}, "run_times": {"this_calculation": ["r²SCAN+D3 single point, 4 runs (2 atoms): from 3 s (2,048 k-points, light settings) to 6 s (2,048 k-points, spin-polarised, light settings) on 4 vCPUs, summing to 20 s.", "r²SCAN+D3 relaxation, 2 runs (2 atoms): 10 s (3,456 k-points, 6 steps) and 10 s (8,788 k-points, 4 steps) on 4 vCPUs (Intel Xeon).", "r²SCAN+D3 single point with band energies (2 atoms, 1,458 k-points, bands at 248 k-points): 6 s on 4 vCPUs (Intel Xeon).", "s-dftd3, D3 dispersion energies at several volumes (2 atoms): 1 s on 4 vCPUs (AMD EPYC).", "Together these used 3.1 vCPU-minutes."]}}